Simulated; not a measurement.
{"formula": "La3Rh", "space_group": "Cmcm", "property": "magnetic moments under pressure", "method": {"name": "r²SCAN, from cells of slightly less and more volume with the shape and atoms relaxed, at 0 K", "program": "dft", "known_error": "In our tests of r²SCAN on three strongly magnetic metals, the net moment's fall with pressure was within 12% of the measured one in two of them, but three times too small in YFe₂, and in 29 crystals whose d ln m/d ln V was 1 or more, another meta-GGA found no magnetic order in half, and typically differed by a factor of two in the rest."}, "caution": "The crystal's structure or ground state is in some doubt; see the notes after the results.", "values": {"log_moment_slope_with_log_volume": 3.1, "hydrostatic_bulk_modulus_GPa": 26.8}, "structure": {"cell": {"a": 3.922, "b": 12.452, "c": 10.395}, "sites": [["La", "4c", 0, 0.0916, 0.25], ["La", "8f", 0, 0.3568, 0.07], ["Rh", "4c", 0, 0.7672, 0.25]], "relaxed_in": "r²SCAN", "starting_structure": "a calculated one from the Alexandria database"}, "ground_state": {"method": "r²SCAN", "program": "dft", "energy_above_hull_meV_per_atom": 38, "magnetic_order": "ferromagnetic"}, "notes_on_the_results": {"notes": ["With 2% less and more volume (steps of 0.02 in ln V), and the shape and atoms relaxed, in the same magnetic order, the pressure changes by +0.55 and −0.52 GPa, which is a bulk modulus of 26.8 GPa. Each 1% of volume changes a by 0.14%, b by 0.46% and c by 0.40%.", "The integral of the spin density's size, which is 0.34 μB per atom, changes by −6.98% when squeezed and by +5.43% when stretched, so d ln m/d ln V is 3.10. The net moment changes by −0.054 and +0.049 μB per formula unit.", "The remaining notes are on the crystal's structure and ground state.", "Another structure of this formula, one built by analogy with a form of La₃Ir, in space group Pnma, lies 36 meV per atom below the crystal.", "DFT often gives a metal weak moments that the real one lacks, so this one's may not be real."]}, "run_times": {"this_property": ["r²SCAN relaxation in a fixed cell, 9 runs (8 atoms, 432 k-points, spin-polarised): from 69 s (2 steps) to 4.5 min (6 steps) on 16 vCPUs (Intel Xeon), summing to 20 min."]}}